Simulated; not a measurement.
{"formula": "La4O4Se2S", "space_group": "Amm2", "property": "Pockels effect", "method": {"name": "r²SCAN perturbation theory for χ⁽²⁾, the Raman tensors, the Born charges and the vibrations at Γ, in a clamped cell at 0 K and at low optical frequency", "program": "The DFT code, with our own scripts for combining those by Veithen, Gonze and Ghosez's formula", "known_error": "In our tests on ten bulk crystals with gaps over 1.5 eV in r²SCAN, a main entry was typically 16% from the measured one and 0.6 to 1.3 times it, but three or four times off against films of AlN and GaN, and other entries were rougher."}, "notes": ["r is in Voigt's notation, with x, y and z along a, b and c. Symmetry gives the entries that aren't listed, and all change sign in the inverted crystal.", "Each largest value is over all polarisations of the light and directions of the field. The field's sense, which isn't given, is the one that makes r positive, and its parts' signs follow that.", "A field E changes the refractive index n by −n³rE/2.", "The remaining notes are on the crystal's structure and ground state.", "The gap in r²SCAN is typically 20 to 30% too narrow, by our tests."], "structure": {"cell": {"a": 8.497, "b": 4.082, "c": 13.141}, "sites": [["La", "2a", 0, 0, 0], ["La", "2b", 0.5, 0, 0.0249], ["La", "4c", 0.2326, 0, 0.6913], ["O", "2a", 0, 0, 0.5889], ["O", "2b", 0.5, 0, 0.6232], ["O", "4c", 0.2415, 0, 0.0948], ["Se", "4c", 0.3543, 0, 0.3633], ["S", "2a", 0, 0, 0.3149]], "relaxed_in": "r²SCAN", "starting_structure": "a calculated one, made by putting other elements into a structure from the Materials Project or the Crystallography Open Database and relaxing it with the learned potential PET-OMat"}, "values": {"largest_r_pm_per_V": 10.3, "largest_n3r_pm_per_V": 253, "largest_n3r_over_the_permittivity_along_the_field_pm_per_V": 18.7, "of_the_largest_r": {"light_polarised": "at θ = 54° from z and φ = 0° from x", "field": "at θ = 53° from z and φ = 0° from x", "electrons_part_pm_per_V": 2.81, "ions_part_pm_per_V": 7.52, "clamped_permittivity_along_the_field": 29.7, "vibrations_that_give_most": [{"frequency_cm-1": 125, "part_pm_per_V": 2.2, "kinetic_energy": "67% on Se and 33% on La"}, {"frequency_cm-1": 120, "part_pm_per_V": 1.71, "kinetic_energy": "53% on La, 28% on Se and 18% on S"}, {"frequency_cm-1": 170, "part_pm_per_V": 1.69, "kinetic_energy": "84% on S and 13% on La"}]}, "of_the_largest_n3r": {"light_polarised": "along a", "field": "along c", "refractive_index": 3.06, "r_pm_per_V": 8.83, "electrons_part_pm_per_V": 1.49, "ions_part_pm_per_V": 7.34, "vibrations_that_give_most": [{"frequency_cm-1": 125, "part_pm_per_V": 5.31, "kinetic_energy": "67% on Se and 33% on La"}, {"frequency_cm-1": 170, "part_pm_per_V": 4.23, "kinetic_energy": "84% on S and 13% on La"}]}, "r_pm_per_V": {"r13": 8.83, "r51": 8.7, "r33": 1.14, "r42": -0.36, "r23": -0.21}, "electrons_parts_pm_per_V": {"r13": 1.49, "r51": 2.84, "r33": 0.29, "r42": -0.08, "r23": -0.07}, "ions_parts_pm_per_V": {"r13": 7.34, "r51": 5.86, "r33": 0.85, "r42": -0.28, "r23": -0.14}, "refractive_indices_for_light_polarised": {"along a": 3.06, "along b": 2.287, "along c": 2.213}}, "ground_state": {"method": "r²SCAN", "program": "dft", "energy_above_hull_meV_per_atom": 2, "magnetic_order": "none"}, "notes_on_the_results": {"notes": ["The electrons' response keeps r²SCAN's own gap, which is about 2.4 eV on its k-mesh, though a mesh can miss the band edges. The cell is clamped, as above its acoustic resonances, so the part that a piezoelectric strain adds is left out.", "The ratio of n³r to the clamped permittivity along the field is largest for about the same light and field as n³r. That permittivity is 13.5."]}, "run_times": {"this_property": ["r²SCAN DFPT Raman tensors and χ⁽²⁾ with their ground state (11 atoms, 108 k-points, 1,014-point k-mesh for the density and further k-points of its own for the field's response): 13 min on 16 vCPUs (AMD EPYC).", "r²SCAN DFPT Γ-point phonons, permittivity and Born charges with their ground state (11 atoms, 80 k-points, further k-points of its own for the field's response): 61 s on 16 vCPUs (AMD EPYC).", "Together these used 3.8 vCPU-hours."]}}